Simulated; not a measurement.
{"property": "hyperfine couplings of a paramagnetic defect, as ESR and ENDOR would see them", "host": "monoclinic HfO₂", "formula": "HfO2", "defect": "N on a site of O", "symbol": "N_O", "charge": 0, "spin_S": "1/2", "lies_on": "site 2 of O's 2 kinds (3 Hf at a mean 2.08 Å in the crystal)", "method": "Every coupling is calculated by DFT, and not measured, in the plane-wave PAW program VASP 6.6.1 (a patched build), with the tensors as in Szász, Hornos, Marsman and Gali (Phys. Rev. B 88, 075202). Each is under its method's name: the screened hybrid HSE06; DD-PBE0, an unscreened hybrid with a share of 1/ε∞ = 0.22 of exact exchange (with ε∞ from r²SCAN in our DFT code); the meta-GGA r²SCAN; or the GGA PBEsol. With less exact exchange a trapped carrier tends to spread further. The cell has 144 sites, on r²SCAN's lattice from our DFT code, with the Γ point alone, a cutoff of 400 eV and the PAW files Hf_sv, N and O. The starting structure and the spin came from an earlier search over sites, shapes and spins, in r²SCAN and HSE06 in our DFT code. HSE06 relaxed it at that spin, aiming at forces under 0.05 eV/Å. Each method was then made self-consistent at that one structure and spin, from HSE06's orbitals. The contact term includes VASP's perturbative term for the core's polarisation at N and O, which VASP finds with a GGA's potential in every method. It leaves out the frozen core's polarisation at Hf. No quadrupole coupling is given for Hf, as the field gradient there depends too much on the PAW file or on spin–orbit coupling. The calculation is scalar-relativistic, with no spin–orbit coupling, and so has no g shift and no orbital term. It has no vibrations either. Nuclear spins, moments and abundances are from EasySpin's table, after Stone (IAEA INDC(NDS)-0658 and 0650).", "lab_check": "For nuclei other than transition-metal guests' own, the method passed its check against 73 measured couplings of 45 centres: HSE06's median error in a coupling's size was 7%, with 65 within 30%. DD-PBE0's was 7%, r²SCAN's 10% and PBEsol's 19%. HSE06's median error in 16 measured quadrupole couplings' sizes was 8%, and 58 of 71 centres had the point group of their source's model. Signs weren't checked, and many of the measured values were read from abstracts or from others' tables. Another 8 measured centres have no finished calculation.", "known_error": "In tests in HSE06 on a few centres, the largest coupling of the atom with the most spin changed by up to 7% in a cell twice as large (5 centres, in SiC, AlN, Si₃N₄ and HfO₂), by up to 3% with a higher cutoff and finer grids (9 centres), and by under 1% when relaxed further (10). In the first two of those tests, weaker couplings changed by up to 11% and 6%. All of those were at the Γ point. For five more centres in smaller cells of InGaZnO₄, In₂O₃ and ZnO, three of them at a mean-value point, the higher cutoff and finer grids changed none by over 4%. In narrower gaps the spin reaches further, and the errors are larger: for Se⁺ in Si, in PBEsol, 512 sites on a mesh changed the nearest Si's coupling by about 20%, and a weaker one by over a factor of two. Each PAW file was tested on a few small radicals or free ions, against all-electron X2C in PySCF in the same functional, with the coupling's operator by our own code. Each isotope below has VASP's error in a for the worst test with s-like spin, and for the worst with pure p or d spin, whose a comes from polarisation alone, where there was such a test. Those errors are percentages of the all-electron HSE06 value, and a positive one lies on the side away from zero. With p or d spin, much of r²SCAN's and PBEsol's difference from HSE06 in a is this error in the core's treatment, so b and the atoms' spins compare the functionals more fairly. The field gradients weren't tested in that way. Quadrupole couplings of B, Zn, Ga, Ge and In may be somewhat off. Searching 61 defects again, with three times the random moves, found a lower state at 7 of their 183 stable charges (4%).", "definitions": "Couplings are for H = S·A·I, with the state's whole spin S, and include the sign of the isotope's magnetic moment. The isotropic part a is the contact term. The axial part b is half of the dipolar principal value of largest size, so an axial tensor has a + 2b along its axis and a − b across it. At g = 2, 28.0 MHz splits a line by 1 mT. Vzz is the electric field gradient's principal value of largest size, and η is |Vxx − Vyy|/|Vzz|. In the methods other than HSE06, b and Vzz are from the principal values whose axes lie nearest to HSE06's. An atom's spin is the net spin, in electrons, of all the space that is nearer to it than to any other atom, so a vacancy's is shared among its neighbours. The parts by angular momentum are those within its PAW sphere, which misses much of a diffuse orbital and can take in some of a neighbour's. Places are in Å from the defect's middle. They and the axes are in the Cartesian frame of the primitive cell below. A small v is a vacancy.", "notes": ["In the search this charge was never the lowest, at any Fermi level in the gap, so it would be seen only out of equilibrium, as after light or irradiation."], "structure_in_HSE06": {"in_words": "One N lies on a 3-fold site of O, with 3 Hf at 2.10 to 2.18 Å and 2 O at 2.58 to 2.61 Å.", "atoms_as_element_x_y_z_spin": ["N 0.00 0.00 0.00 0.85", "Hf 1.76 1.13 0.25 0.00", "Hf -1.25 -1.54 0.71 0.01", "Hf -0.75 0.67 -1.93 -0.01", "O -2.36 -0.46 -0.95 0.01", "O 0.98 1.76 -1.66 0.00", "O 0.41 -0.85 -2.62 0.03", "O 0.51 -2.57 0.96 0.03", "O 0.52 2.58 0.97 0.03", "O -0.50 -0.89 2.62 0.01", "O 2.37 -0.37 1.67 0.00", "O -1.84 2.20 -0.72 0.02", "O 2.78 -0.45 -0.95 0.01"]}, "spin_on_all_atoms_by_element": {"HSE06": {"Hf": 0.0, "N": 0.85, "O": 0.15}, "DD-PBE0": {"Hf": 0.0, "N": 0.84, "O": 0.16}, "r²SCAN": {"Hf": -0.01, "N": 0.82, "O": 0.18}, "PBEsol": {"Hf": 0.01, "N": 0.75, "O": 0.24}}, "isotopes": {"¹⁴N": {"I": "1", "γ/2π_MHz/T": 3.078, "Q_barn": 0.02044, "natural_abundance_percent": 99.632, "tests_on_radicals": {"with s-like spin": {"all_electron_a_in_HSE06_MHz": 127, "VASP's_error_percent": {"HSE06": 2, "r²SCAN": 13, "PBEsol": 5}}, "with pure p spin": {"all_electron_a_in_HSE06_MHz": 26.2, "VASP's_error_percent": {"HSE06": 6, "r²SCAN": 67, "PBEsol": 22}}, "VASP's_error_in_b_in_HSE06_percent": 3}}, "¹⁷⁷Hf": {"I": "7/2", "γ/2π_MHz/T": 1.728, "Q_barn": 3.37, "natural_abundance_percent": 18.6, "tests_on_radicals": {"with pure d spin": "none", "with s-like spin": {"all_electron_a_in_HSE06_MHz": 511, "VASP's_error_percent": {"HSE06": 10, "r²SCAN": 10, "PBEsol": 12}}, "VASP's_error_in_b_in_HSE06_percent": -7}}, "¹⁷O": {"I": "5/2", "γ/2π_MHz/T": -5.774, "Q_barn": -0.0256, "natural_abundance_percent": 0.038, "tests_on_radicals": {"with s-like spin": {"all_electron_a_in_HSE06_MHz": -275, "VASP's_error_percent": {"HSE06": 3, "r²SCAN": 15, "PBEsol": 6}}, "with pure p spin": {"all_electron_a_in_HSE06_MHz": -58.8, "VASP's_error_percent": {"HSE06": 5, "r²SCAN": 69, "PBEsol": 19}}, "VASP's_error_in_b_in_HSE06_percent": 2}}}, "about_the_shells": "No symmetry was imposed on the runs. The approximate point group has those of the crystal's operations that keep the nearby atoms within 0.07 Å (0.2 Å in a flexible network, if its bonds match), and the main spins and their couplings within 15%, in HSE06 or on a mesh if one was run. Spins and tensors are averaged over it, since the supercell and its k-point often have less symmetry than the defect. Where they split like nuclei by more than that, the group found is too low. A shell is the nuclei of one element that lie about as far from the defect's middle and whose principal values match within about 5% of the largest, by symmetry or by chance. Its values are their mean, and its place, neighbours and axis are those of one of them. Only the defect's own atoms, those with the most spin and the most strongly coupled are given, and none that lies nearly as close to the defect's image in the next cell. The values are for one frozen structure, whose spin can be gathered on fewer atoms than ESR finds. A real centre that hops or tunnels between like distortions shows their average, and one on another of the host's sites may differ.", "approximate_point_group": "C1", "shells": [{"nucleus": "¹⁴N", "count": 1, "role": "the defect's own and the one with the most spin in HSE06", "place_Å": "0.00 0.00 0.00", "neighbours": "3 Hf at 2.10 to 2.18 Å", "spin_on_each_atom": {"HSE06": 0.846, "DD-PBE0": 0.84, "r²SCAN": 0.824, "PBEsol": 0.753}, "spin_in_its_sphere_in_HSE06": {"s": 0.016, "p": 0.509}, "isotropic_a_MHz": {"HSE06": 16.2, "DD-PBE0": 15.6, "r²SCAN": 40.3, "PBEsol": 13.0}, "core's_part_of_a_in_HSE06_MHz": -36.3, "axial_b_MHz": {"HSE06": 36.2, "DD-PBE0": 36.1, "r²SCAN": 36.0, "PBEsol": 32.2}, "principal_values_in_HSE06_MHz": [88.6, -20.3, -19.6], "axis_of_b_in_HSE06": "-0.56 0.71 0.42", "quadrupole_coupling_eQVzz/h_MHz": {"HSE06": 6.65, "DD-PBE0": 6.65, "r²SCAN": 6.54, "PBEsol": 6.21}, "η_in_HSE06": 0.05}, {"nucleus": "¹⁷⁷Hf", "count": 1, "place_Å": "1.76 1.13 0.25", "from_the_nearest_atom_with_the_most_spin_Å": 2.1, "neighbours": "6 O at 2.04 to 2.23 Å and 1 N at 2.10 Å", "spin_on_each_atom": {"HSE06": -0.002, "DD-PBE0": -0.002, "r²SCAN": -0.004, "PBEsol": -0.001}, "spin_in_its_sphere_in_HSE06": {"s": -0.001, "d": -0.005}, "isotropic_a_MHz": {"HSE06": -24.1, "DD-PBE0": -23.7, "r²SCAN": -27.2, "PBEsol": -20.7}, "axial_b_MHz": {"HSE06": 0.87, "DD-PBE0": 0.86, "r²SCAN": 0.79, "PBEsol": 0.67}, "principal_values_in_HSE06_MHz": [-25.8, -24.1, -22.3]}, {"nucleus": "¹⁷⁷Hf", "count": 1, "place_Å": "-1.25 -1.54 0.71", "from_the_nearest_atom_with_the_most_spin_Å": 2.11, "neighbours": "6 O at 2.05 to 2.27 Å and 1 N at 2.11 Å", "spin_on_each_atom": {"HSE06": 0.006, "DD-PBE0": 0.006, "r²SCAN": 0.003, "PBEsol": 0.007}, "spin_in_its_sphere_in_HSE06": {"s": -0.001, "d": 0.001}, "isotropic_a_MHz": {"HSE06": -22.6, "DD-PBE0": -22.2, "r²SCAN": -25.5, "PBEsol": -18.9}, "axial_b_MHz": {"HSE06": 1.68, "DD-PBE0": 1.67, "r²SCAN": 1.58, "PBEsol": 1.48}, "principal_values_in_HSE06_MHz": [-24.8, -23.7, -19.2], "axis_of_b_in_HSE06": "-0.48 0.54 0.69"}, {"nucleus": "¹⁷O", "count": 1, "place_Å": "0.41 -0.85 -2.62", "from_the_nearest_atom_with_the_most_spin_Å": 2.78, "neighbours": "3 Hf at 2.03 to 2.15 Å", "spin_on_each_atom": {"HSE06": 0.032, "DD-PBE0": 0.033, "r²SCAN": 0.036, "PBEsol": 0.045}, "spin_in_its_sphere_in_HSE06": {"s": 0.002, "p": 0.027}, "isotropic_a_MHz": {"HSE06": -11.7, "DD-PBE0": -11.5, "r²SCAN": -13.6, "PBEsol": -10.1}, "core's_part_of_a_in_HSE06_MHz": 4.38, "axial_b_MHz": {"HSE06": -5.46, "DD-PBE0": -5.58, "r²SCAN": -6.24, "PBEsol": -7.2}, "principal_values_in_HSE06_MHz": [-22.6, -6.38, -6.1], "axis_of_b_in_HSE06": "-0.15 -0.07 0.99", "quadrupole_coupling_eQVzz/h_MHz": {"HSE06": 0.94, "DD-PBE0": 0.91, "r²SCAN": 0.81, "PBEsol": 0.8}, "η_in_HSE06": 0.76}, {"nucleus": "¹⁷⁷Hf", "count": 1, "place_Å": "-0.75 0.67 -1.93", "from_the_nearest_atom_with_the_most_spin_Å": 2.18, "neighbours": "6 O at 2.03 to 2.25 Å and 1 N at 2.18 Å", "spin_on_each_atom": {"HSE06": -0.005, "DD-PBE0": -0.005, "r²SCAN": -0.007, "PBEsol": -0.005}, "spin_in_its_sphere_in_HSE06": {"s": -0.001, "p": -0.001, "d": -0.008}, "isotropic_a_MHz": {"HSE06": -18.7, "DD-PBE0": -18.3, "r²SCAN": -20.5, "PBEsol": -16.1}, "axial_b_MHz": {"HSE06": -0.66, "DD-PBE0": -0.65, "r²SCAN": -0.71, "PBEsol": -0.47}, "principal_values_in_HSE06_MHz": [-20.0, -18.3, -17.7], "axis_of_b_in_HSE06": "0.43 -0.57 0.70"}, {"nucleus": "¹⁷O", "count": 1, "place_Å": "0.52 2.58 0.97", "from_the_nearest_atom_with_the_most_spin_Å": 2.8, "neighbours": "3 Hf at 2.04 to 2.14 Å", "spin_on_each_atom": {"HSE06": 0.03, "DD-PBE0": 0.031, "r²SCAN": 0.035, "PBEsol": 0.044}, "spin_in_its_sphere_in_HSE06": {"s": 0.001, "p": 0.025}, "isotropic_a_MHz": {"HSE06": -8.57, "DD-PBE0": -8.35, "r²SCAN": -10.5, "PBEsol": -6.88}, "core's_part_of_a_in_HSE06_MHz": 4.1, "axial_b_MHz": {"HSE06": -5.12, "DD-PBE0": -5.25, "r²SCAN": -5.92, "PBEsol": -6.89}, "principal_values_in_HSE06_MHz": [-18.8, -3.58, -3.32], "axis_of_b_in_HSE06": "0.47 0.88 0.06", "quadrupole_coupling_eQVzz/h_MHz": {"HSE06": -0.7, "DD-PBE0": -0.67, "r²SCAN": -0.61, "PBEsol": -0.69}, "η_in_HSE06": 0.54}, {"nucleus": "¹⁷O", "count": 1, "place_Å": "0.51 -2.57 0.96", "from_the_nearest_atom_with_the_most_spin_Å": 2.79, "neighbours": "3 Hf at 2.05 to 2.13 Å", "spin_on_each_atom": {"HSE06": 0.026, "DD-PBE0": 0.027, "r²SCAN": 0.031, "PBEsol": 0.041}, "spin_in_its_sphere_in_HSE06": {"s": 0.001, "p": 0.021}, "isotropic_a_MHz": {"HSE06": -6.73, "DD-PBE0": -6.57, "r²SCAN": -8.66, "PBEsol": -5.57}, "core's_part_of_a_in_HSE06_MHz": 3.53, "axial_b_MHz": {"HSE06": -4.44, "DD-PBE0": -4.58, "r²SCAN": -5.32, "PBEsol": -6.39}, "principal_values_in_HSE06_MHz": [-15.6, -2.4, -2.18], "axis_of_b_in_HSE06": "0.22 0.82 -0.53", "quadrupole_coupling_eQVzz/h_MHz": {"HSE06": -0.61, "DD-PBE0": -0.57, "r²SCAN": -0.45, "PBEsol": -0.45}, "η_in_HSE06": 0.89}, {"nucleus": "¹⁷O", "count": 1, "place_Å": "-1.84 2.20 -0.72", "from_the_nearest_atom_with_the_most_spin_Å": 2.95, "neighbours": "4 Hf at 2.14 to 2.26 Å", "spin_on_each_atom": {"HSE06": 0.015, "DD-PBE0": 0.015, "r²SCAN": 0.017, "PBEsol": 0.018}, "spin_in_its_sphere_in_HSE06": {"s": 0.001, "p": 0.011}, "isotropic_a_MHz": {"HSE06": -5.27, "DD-PBE0": -5.15, "r²SCAN": -5.98, "PBEsol": -4.1}, "core's_part_of_a_in_HSE06_MHz": 1.82, "axial_b_MHz": {"HSE06": -2.54, "DD-PBE0": -2.58, "r²SCAN": -2.87, "PBEsol": -2.84}, "principal_values_in_HSE06_MHz": [-10.3, -2.75, -2.7], "axis_of_b_in_HSE06": "-0.58 0.72 -0.39", "quadrupole_coupling_eQVzz/h_MHz": {"HSE06": -0.69, "DD-PBE0": -0.69, "r²SCAN": -0.7, "PBEsol": -0.7}, "η_in_HSE06": 0.4}], "agreement_between_methods": {"about": "Each is against HSE06. The overlap is 1 − Σ|s − s′|/Σ(|s| + |s′|) over all atoms, and is 1 where their spins are the same. The counts and the mean are over the shells above that have a principal value of 5 MHz or more in HSE06, and the mean is of the changes' sizes, in the principal value whose axis lies nearest to that of HSE06's largest. DD-PBE0 has nearly HSE06's share of exact exchange in this host, so their agreement is little test.", "DD-PBE0": {"overlap_of_the_atoms'_spins": 0.99, "shells_with_the_same_sign_of_a": "8 of 8", "same_strongest_shell": true, "mean_change_in_the_largest_principal_value_percent": 1}, "r²SCAN": {"overlap_of_the_atoms'_spins": 0.97, "shells_with_the_same_sign_of_a": "8 of 8", "same_strongest_shell": true, "mean_change_in_the_largest_principal_value_percent": 17}, "PBEsol": {"overlap_of_the_atoms'_spins": 0.91, "shells_with_the_same_sign_of_a": "8 of 8", "same_strongest_shell": true, "mean_change_in_the_largest_principal_value_percent": 12}}, "host_crystal": {"space_group": "P2_1/c", "primitive_cell_Å": ["5.1136 0.0000 -0.0068", "0.0000 5.1816 0.0000", "-0.8647 0.0000 5.2237"], "supercell_matrix": [[-1, 2, -1], [1, 2, 1], [2, -1, -1]], "nearest_image_Å": 12.4}, "run_times": ["a rough start in PBEsol or PBEsol+U, an HSE06 relaxation, and the couplings in HSE06 and then in the three other methods, in VASP (144 atoms): 5,999 s on 16 vCPUs (Intel Xeon)."]}